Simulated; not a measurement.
{"formula": "Mn6ZnGe6", "space_group": "P6/mmm", "property": "orbital make-up of the electronic states", "method": {"name": "r²SCAN, with Löwdin's projections of the states", "program": "our DFT code", "known_error": "In our tests on 61 crystals, our DFT code and VASP agreed within 0.05 eV on a centre and 1 point on a share nine times in ten, but another choice of orbitals often changes a share by 10 to 60% of itself, and typically moves a centre by 0.1 eV, or by 0.3 for an early metal's d and 0.7 for a metal's p."}, "notes": ["Our DFT code projects the states on free atoms' orbitals, made orthogonal by Löwdin's method, and our own script averages over energy, so counts and shares are approximate.", "A shell's centre is the mean energy of the middle 80% of its filled states, over all its element's atoms, and its marks are the means around their 10% and 90% points. Its count includes its share of the bonds, so a formally empty shell has one too.", "In our tests against measurement (in arXiv:1505.05245 and arXiv:2007.11150), r²SCAN put the d states of Zn and Cd 1.6 to 3.2 eV too high.", "Energies are from the Fermi level, and states are counted down to −12 eV, or −17 for Zn 3d, Ge 4s and Ge 4p. A shell may have gaps between its marks, so its centre is a mean and needn't be a level. Weight in a distant band can pull a mark far out, and the centre too.", "Densities of states are of both spins, and are converged to about 5%, except beside narrow peaks and in dips. Those at the Fermi level are averaged over about 0.1 eV, so beside a steep edge they take in its tail.", "The rest of the states lies in shells that aren't named, such as most elements' outer s, or in no orbital, as between the atoms. Most metals' empty p shells aren't projected on, so their neighbours' counts and shares take in part of that weight.", "The remaining notes are on the crystal's structure and ground state.", "r²SCAN can give a metal moments that are too large, or that the real one lacks, and can choose the wrong order."], "caution": "The crystal's structure or ground state is in some doubt; see the notes after the results.", "values": {"filled_shells": {"Mn 3d": {"electrons_per_atom": 5.9, "centre_eV": -2.41, "lower_mark_eV": -4.7, "upper_mark_eV": -0.9}, "Zn 3d": {"electrons_per_atom": 10.0, "centre_eV": -7.79, "lower_mark_eV": -8.2, "upper_mark_eV": -7.5}, "Ge 4s": {"electrons_per_atom": 1.5, "centre_eV": -9.07, "lower_mark_eV": -11.5, "upper_mark_eV": -4.0}, "Ge 4p": {"electrons_per_atom": 3.0, "centre_eV": -3.76, "lower_mark_eV": -7.7, "upper_mark_eV": -1.2}}, "states_at_the_fermi_level_per_eV_per_atom": 0.31, "mean_states_per_eV_per_atom_in_ranges_from_the_fermi_level": {"−1.5 to 0 eV": 0.63, "−0.3 to 0 eV": 0.32, "0 to 0.3 eV": 0.39, "0 to 1.5 eV": 0.55}, "shares_at_the_fermi_level_percent": {"Mn 3d": 61, "Ge 4p": 26, "Ge 4s": 4, "the rest": 8}, "states_at_the_fermi_level_per_eV_per_atom_of_its_element": {"Mn 3d": 0.41, "Zn 3d": 0.008, "Ge 4s": 0.029, "Ge 4p": 0.18}}, "structure": {"cell": {"a": 5.15, "c": 8.177}, "sites": [["Mn", "6i", 0.5, 0, 0.2509], ["Zn", "1a", 0, 0, 0], ["Ge", "2c", "1/3", "2/3", 0], ["Ge", "2d", "1/3", "2/3", 0.5], ["Ge", "2e", 0, 0, 0.3107]], "relaxed_in": "r²SCAN", "starting_structure": "a guess, made by putting other elements into another crystal's structure, and relaxing or resizing it with learned potentials"}, "ground_state": {"method": "r²SCAN", "program": "our DFT code", "energy_above_hull_meV_per_atom": 102, "magnetic_order": "ferromagnetic", "kind_of_order_is_decided_in_this_method": false}, "notes_on_the_results": {"notes": ["Within 1.5 eV of the Fermi level the density of states, per eV and atom and averaged over about 0.1 eV, is highest (1.31) at −1.40 eV. Within 1.5 eV of the Fermi level it is lowest (0.29) at −0.25 eV.", "The remaining notes are on the crystal's structure and ground state.", "The magnetic order is undecided, since the lowest states are too close to rank with confidence."]}, "run_times": {"this_property": ["Our DFT code, r²SCAN single point with density of states (13 atoms, 320 k-points, 1,800-point k-mesh for the density of states, spin-polarised): 54 s on 16 vCPUs (Intel Xeon)."]}}